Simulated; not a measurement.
{"formula": "Cs2TlAgBr6", "space_group": "Fm-3m", "property": "relaxed structure and ground state", "method": {"name": "optB86b-vdW", "program": "VASP 6.6.1", "in_general": "The crystal is relaxed with density functional theory in VASP, a plane-wave PAW code, using optB86b-vdW, a nonlocal van der Waals functional, with spin. DFT starts from a learned potential's guess (PET-MAD or PET-OMat) where that lies near the starting structure, and from the starting structure too where the guess goes far. A few collinear magnetic orders are tried wherever a moment survives, and the relaxation keeps the starting symmetry unless such an order lowers it. All this is at 0 K, for perfectly ordered crystals, without zero-point energy, spin–orbit coupling or a Hubbard U. VASP gives the energies, forces and stresses, and our own optimiser moves the atoms and the cell, with the stress corrected for the finite cutoff."}, "values": {"volume_Å3_per_atom": 34.2, "density_g_per_cm3": 5.13, "formation_energy_eV_per_atom": -1.073, "band_gap_eV": 0.0, "magnetic_order": "none"}, "structure": {"cell": {"a": 11.101}, "sites": [["Cs", "8c", 0.25, 0.25, 0.25], ["Tl", "4a", 0, 0, 0], ["Ag", "4b", 0.5, 0.5, 0.5], ["Br", "24e", 0.2538, 0, 0]], "relaxed_in": "optB86b-vdW", "starting_structure": "a calculated one from the Materials Project", "before_relaxation": {"space_group": "Fm-3m", "cell": {"a": 11.148}, "sites": [["Cs", "8c", 0.25, 0.25, 0.25], ["Tl", "4a", 0, 0, 0], ["Ag", "4b", 0.5, 0.5, 0.5], ["Br", "24e", 0.2515, 0, 0]]}}, "notes_on_the_results": {"notes": ["Relaxed Cs₂TlAgBr₆: space group Fm-3m, 10 atoms in the primitive cell, 34.20 Å³ per atom, 5.13 g/cm³", "Neighbours: Cs has 12 Br at 3.92 Å [CsBr₁₂ cuboctahedron]. Tl has 6 Br at 2.82 Å [TlBr₆ octahedron]. Ag has 6 Br at 2.73 Å [AgBr₆ octahedron]. Br has 1 Ag at 2.73 Å, 1 Tl at 2.82 Å (Ag–Br–Tl 180°) and 4 Cs at 3.92 Å.", "Formation energy: −1.073 eV per atom, from bcc Cs (space group Im-3m), hcp Tl (space group P6_3/mmc), fcc Ag (space group Fm-3m) and solid Br₂ (space group Cmce).", "Magnetism: no moments. No lower state came from starting with parallel spins.", "Band gap (optB86b-vdW): none, as the valence and conduction bands overlap, by at least 0.30 eV. The density of states at the Fermi level, averaged over about 0.1 eV, is 0.23 per eV per atom."]}, "run_times": {"this_calculation": ["VASP, optB86b-vdW single point, 4 runs (10 atoms): from 30 s (16 k-points, spin-polarised, light settings) to 90 s (4×4×4 k-mesh, spin-polarised, light settings) on 16 vCPUs (AMD EPYC), summing to 4.0 min.", "The learned potential PET-OMat, finite-difference Hessian to precondition DFT's relaxation, 2 runs (10 atoms): 7 to 11 s each on 4 vCPUs.", "VASP, optB86b-vdW relaxation, 2 runs (10 atoms): 3.0 min (5×5×5 k-mesh, 3 steps) and 4.8 min (4×4×4 k-mesh, 5 steps) on 16 vCPUs (AMD EPYC).", "VASP, optB86b-vdW single point with band energies (10 atoms, 5×5×5 k-mesh, bands at 119 k-points): 3.3 min on 16 vCPUs (AMD EPYC).", "Together these used 4.0 vCPU-hours."]}}